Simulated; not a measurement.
{"formula": "Tl6MnCl8", "space_group": "Fm-3m", "property": "Bader charges", "method": {"name": "r²SCAN+U+rVV10 (U = 1.7 eV on Mn), with Bader's analysis of the density", "program": "our DFT code", "known_error": "In our tests on over 100 crystals, our DFT code's and VASP's mean charges of an element differed by 0.01 e in the median, and by about 0.3 e at most, in perchlorates, where our DFT code's match a calculation with all the electrons."}, "notes": ["A Bader charge is not an oxidation state: in a salt it's usually smaller, and in an alloy it also counts how the atoms share the space.", "Our own script averages the atoms' charges, and gives any maximum of the density on a bond between two like atoms of a non-metal or metalloid to those atoms.", "The values leave out spin–orbit coupling.", "The remaining notes are on the crystal's structure and ground state.", "In our tests on five chlorides and bromides, the gap in r²SCAN with a U was up to 1.5 eV too narrow.", "With spin–orbit coupling a gap in r²SCAN+U+rVV10 is usually too narrow, so it needn't be nearer the real one than the gap without.", "r²SCAN+U+rVV10 can choose the wrong magnetic order, or give one to a crystal that really has none."], "caution": "The crystal's structure or ground state is in some doubt; see the notes after the results.", "values": {"mean_charges_e": {"Tl": 0.74, "Mn": 1.46, "Cl": -0.74}, "mean_basin_volumes_Å3": {"Tl": 32.2, "Mn": 11.7, "Cl": 31.1}}, "structure": {"cell": {"a": 12.555}, "sites": [["Tl", "24d", 0, 0.25, 0.25], ["Mn", "4a", 0, 0, 0], ["Cl", "8c", 0.25, 0.25, 0.25], ["Cl", "24e", 0.2053, 0, 0]], "relaxed_in": "r²SCAN+U+rVV10 (U = 1.7 eV on Mn)", "starting_structure": "a calculated one, made by putting other elements into a structure from the Materials Project or the Crystallography Open Database and relaxing it with the learned potential PET-OMat"}, "ground_state": {"method": "r²SCAN+U+rVV10", "program": "our DFT code", "energy_above_hull_meV_per_atom": 55, "magnetic_order": "ferromagnetic", "kind_of_order_is_decided_in_this_method": false}, "notes_on_the_results": {"notes": ["The basins leave out 8% of the cell, where the density is under 0.001 electrons per bohr³.", "The remaining notes are on the crystal's structure and ground state.", "The magnetic order is undecided, since the lowest states are too close to rank with confidence. The spins lie 8.9 Å or more apart and hardly couple, so they would be paramagnetic at all but the lowest temperatures.", "The gap depends on the order: in r²SCAN+U+rVV10 and on the same k-points, another state, with opposed spins and no net moment, has a gap that is 0.07 eV wider."]}, "run_times": {"this_property": ["Our DFT code, r²SCAN+U+rVV10 single point with Bader charges (15 atoms, 108 k-points, spin-polarised): 45 s on 16 vCPUs (Intel Xeon)."]}}